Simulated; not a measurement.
{"formula": "Ba2Ag2TeSF2", "space_group": "P4mm", "property": "elastic stiffness", "method": {"name": "r²SCAN, from the stresses under strains of about 1% with the atoms relaxed, at 0 K", "program": "dft", "known_error": "In our tests of r²SCAN on semiconductors and insulators without moments, the bulk modulus was typically 6% from the measured one (167 crystals), and the shear modulus 4%, mostly too high (57)."}, "notes": ["The constants are the independent ones, in Voigt's notation, with x along a and y in the plane of a and b.", "The first three moduli are a polycrystal's, as Hill's means of Reuss's and Voigt's bounds, and they give the sound speeds and the Debye temperature. The hydrostatic bulk modulus is a single crystal's, in the limit of zero pressure. The minimum conductivity is Cahill's estimate of what vibrations alone would carry in the same solid fully disordered, at high temperature, and isn't the crystal's.", "An elastically stable crystal can still have unstable vibrations.", "The values leave out spin–orbit coupling.", "The remaining notes are on the crystal's structure and ground state.", "r²SCAN puts Cu's and Ag's filled d levels too high, so such a compound's gap is typically 0.6 to 1.1 eV too narrow, and can close.", "With spin–orbit coupling a gap in r²SCAN is usually too narrow, so it needn't be nearer the real one than the gap without."], "values": {"bulk_modulus_GPa": 51.4, "shear_modulus_GPa": 23.1, "young_modulus_GPa": 60.3, "poisson_ratio": 0.3, "elastically_stable": true, "elastic_constants_GPa": {"C11": 96.1, "C12": 26.3, "C13": 40.9, "C33": 60.2, "C44": 28.7, "C66": 17.9}, "density_g_per_cm3": 6.17, "hydrostatic_bulk_modulus_GPa": 50.8, "bulk_modulus_bounds_GPa": [50.8, 52.1], "shear_modulus_bounds_GPa": [21.5, 24.7], "universal_anisotropy_index": 0.76, "bulk_over_shear_modulus": 2.23, "young_moduli_along_x_y_z_GPa": [68.3, 68.3, 32.9], "linear_compressibilities_along_x_y_z_per_TPa": [4.8, 4.8, 10.1], "longitudinal_sound_speed_km_per_s": 3.65, "transverse_sound_speed_km_per_s": 1.93, "mean_sound_speed_km_per_s": 2.16, "debye_temperature_K": 226, "minimum_lattice_thermal_conductivity_W_per_m_K": 0.52}, "structure": {"cell": {"a": 4.389, "c": 9.609}, "sites": [["Ag", "2c", 0.5, 0, 0], ["Ba", "1a", 0, 0, 0.3124], ["Ba", "1b", 0.5, 0.5, 0.6223], ["Te", "1a", 0, 0, 0.8064], ["S", "1b", 0.5, 0.5, 0.1673], ["F", "2c", 0.5, 0, 0.4706]], "relaxed_in": "r²SCAN", "starting_structure": "a calculated one from the Open Quantum Materials Database"}, "ground_state": {"method": "r²SCAN", "program": "dft", "energy_above_hull_meV_per_atom": 12, "magnetic_order": "none"}, "run_times": {"this_property": ["r²SCAN relaxation in a fixed cell for the elastic constants, 2 runs (8 atoms, 100 k-points, 5 steps): 13 to 14 s each on 16 vCPUs (AMD EPYC).", "r²SCAN relaxation in a fixed cell for the elastic constants, 3 runs (8 atoms, 100 k-points): from 15 s (2 steps) to 32 s (4 steps) on 4 vCPUs (AMD EPYC), summing to 73 s.", "Together these used 12 vCPU-minutes."]}}